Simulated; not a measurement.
{"film": "amorphous In–Ga–Zn oxide (In:Ga:Zn = 3:1:2)", "defect": "an oxygen vacancy", "method": "Plane-wave PAW DFT in VASP 6.6.1, with the potentials In_d, Ga_d_GW, Zn, O and H, at 450 eV, in a periodic amorphous cell of about 72 metal atoms, made self-consistent at the one k-point (¼, ¼, ¼). Each run begins with a rough one in PBEsol, which in a charged cell gives a BRMIX warning, as it starts from neutral atoms. Every run is a single point at a structure that r²SCAN relaxed in our DFT code, in a cell that a learned potential had quenched. A defect's structure is a minimum from a search about one site. It needn't be the lowest there, nor its charge the stable one. The cell has one defect for about 100 O, and a uniform background cancels any charge. Its O are matched to the perfect film's by the least movement, which also names any vacant site, and a distance from the defect is from the nearest of that site and its H. r²SCAN and LAK are meta-GGAs, and HSE06 is a screened hybrid. A quadrupole coupling, as NMR sees it, is C_Q = eQV_zz/h, where V_zz is the largest principal value in size of the electric field gradient at the nucleus, with the atoms at rest and no spin. η is that tensor's asymmetry, from 0 to 1, and near 1 the sign of C_Q means little. Q is 2.85783 for ²H, −25.58 for ¹⁷O, 772 for ¹¹⁵In, 107 for ⁷¹Ga and 122 for ⁶⁷Zn, in mb (Pyykkö, Mol. Phys. 116, 1328, 2018), the last good to 8%. The cores are frozen, so their polarisation is left out. The atoms described are any H, any hydroxyl's O, the nearest metal to any H on metal and, where electrons are trapped, the nearby metal or pair of metals whose spheres gain most s electrons in r²SCAN. Beside an H, those must also match the metals that hold the electrons in our DFT code. If that leaves no O or no metal, the most changed one is added, which is that within 4 Å whose 1s level the defect moves most, up or down. In, Ga and Zn count as bonded to O within 2.65, 2.35 and 2.5 Å, and to H within 2.45, 2.2 and 2.25, and H to O within 1.3.", "film's_making": "The film is modelled by 7 cubic, periodic and stoichiometric cells of 168 atoms, with no surface and no hydrogen of their own. A learned potential cooled each from a melt, at 10 K/ps from 1,900 to 700 K, at no pressure. 1 more of this film's cells was dropped for beginning to crystallise. r²SCAN relaxed the cells to zero pressure, though a cube keeps a shear stress of about 1 GPa, and aged them: it put a vacancy (neutral, and +2) or a proton at each O, or a hydride beside each metal atom, relaxed, undid that and relaxed again, and kept any form that was over 0.04 eV lower with no O–O or metal–metal bond. A wider search can still find lower ones. A sputtered or ALD film isn't made so, and its structure may differ.", "known_errors": "Against PySCF's r²SCAN with all electrons in 11 small molecules, the gradients at In, Ga and Zn were on average 10 to 12% too small with the usual potentials, and 2 to 4% with semicore ones, which free the next s and p shells. With either they were about 4% too small at O, and 3% too large at H. In four cells of amorphous InGaZnO₄, semicore potentials raised In's by 10%, Ga's by 9% and Zn's by 4%. No value here is corrected for that. In five defects' cells with the usual potentials, a cutoff of 600 eV or four k-points moved an element's in r²SCAN by under 1% on average. No larger cell was tried, and no second code has repeated a film.", "lab_check": "Against seven measured couplings of Zn, Ga and O in crystalline oxides and hydroxides, r²SCAN's median miss was 20%, which misses our bar of 15%, LAK's 20% and HSE06's 18%. r²SCAN's were 20 to 26% too small at three Ga, 43% at the one Zn, and up to 17% too large at three O. With semicore potentials, which we tried afterwards, its median miss was 18%. We found none at In or H, or in a film.", "series": "Quadrupole couplings: oxygen vacancies in amorphous In–Ga–Zn oxide (In:Ga:Zn = 3:1:2)", "cell": {"name": "cell 5, site 86", "atoms_with_no_defect": "In36 Ga12 Zn24 O96", "side_Å": 13.01, "film's_density_g/cm³": 6.19}, "charge": "0", "metals_about_the_vacant_site_in_the_perfect_film": "In4", "atoms_within_4_Å_of_the_defect_or_described_below,_by_their_numbers_in_this_cell,_xyz_in_Å": "the vacant site: 0.00 0.00 0.00; In 10: 0.61 -0.24 -1.59; In 32: 0.01 -1.33 1.68; In 2: -1.84 1.27 0.24; In 21: 1.90 1.28 0.62; O 122: -1.32 0.27 1.99; O 151: 0.07 2.46 1.06; O 119: 1.68 -0.07 2.25; O 94: 1.89 1.71 -1.45; O 105: -0.99 -2.80 0.60; O 166: 0.02 -2.16 -2.32; O 110: -1.96 1.74 -1.82; O 97: 1.68 -2.80 0.01; Ga 38: 0.01 -3.28 -0.89; O 138: 0.20 0.29 -3.55; O 107: 2.64 -0.99 -2.30; In 29: -0.36 1.76 3.21; O 83: 3.78 -0.04 0.01; O 153: -3.90 0.39 0.36", "about_this_form": ["In r²SCAN this form's highest filled level lies 0.3 to 0.7 eV under the conduction edge. ", "The film doesn't go back once this defect is undone, so its changes include a lasting rearrangement."], "nuclei": [{"nucleus": "¹⁷O of atom 122", "is": "the most changed O within 4 Å", "neighbours_(and_how_many_O_each_metal_has)": "In at 2.08 Å (5 O), In at 2.11 Å (4 O), In at 2.15 Å (5 O)", "from_the_defect_Å": 2.4, "in_the_perfect_film": "Ga at 1.93 Å (4 O), In at 2.23 Å (5 O), In at 2.24 Å (6 O), In at 2.31 Å (5 O)", "moved_from_there_Å": 0.45, "in_the_perfect_film_in_r²SCAN": {"C_Q_MHz": -2.61, "η": 0.57}, "C_Q_MHz": {"r²SCAN": 4.29, "LAK": 3.96, "HSE06": 4.54}, "η": {"r²SCAN": 0.11, "LAK": 0.1, "HSE06": 0.13}}, {"nucleus": "¹¹⁵In of atom 10", "is": "a metal with a share of the trapped electrons", "neighbours": "O at 2.07, 2.13, 2.27 and 2.34 Å; nearest metal In at 2.97 Å", "from_the_defect_Å": 1.72, "in_the_perfect_film": "O at 2.02, 2.08, 2.08, 2.14 and 2.21 Å; nearest metal Zn at 2.97 Å", "moved_from_there_Å": 0.38, "s_electrons_gained_in_r²SCAN": 0.13, "in_the_perfect_film_in_r²SCAN": {"C_Q_MHz": 145, "η": 0.59}, "C_Q_MHz": {"r²SCAN": -294, "LAK": -308, "HSE06": -315}, "η": {"r²SCAN": 0.96, "LAK": 0.88, "HSE06": 0.94}}], "other_atoms_within_4_Å": {"columns": "the atom (and its neighbours), its distance from the defect in Å, C_Q in MHz in the perfect film in r²SCAN, the same here in r²SCAN, LAK and HSE06, and η here in r²SCAN", "rows": ["In 32 (4 O, was 5 O) 2.14 324 191 188 200 0.80", "In 2 (5 O, was 6 O) 2.25 210 -258 -255 -275 0.59", "In 21 (5 O, was 6 O) 2.37 184 165 166 176 0.83", "O 151 (In4) 2.68 -2.99 -3.26 -3.07 -3.44 0.04", "O 119 (In2Ga) 2.81 -3.31 4.18 3.88 4.40 0.67", "O 94 (In2Zn2) 2.93 -1.68 -2.30 -2.16 -2.41 0.58", "O 105 (In2Ga) 3.03 4.62 4.58 4.16 4.89 0.30", "O 166 (In2Ga) 3.17 4.75 4.68 4.29 4.88 0.78", "O 110 (In2Zn) 3.20 5.47 5.67 5.35 5.87 0.45", "O 97 (InGaZn) 3.26 3.46 -2.60 -2.43 2.77 0.96", "Ga 38 (4 O) 3.40 -13.5 15.7 16.0 16.1 0.91", "O 138 (In2Ga) 3.56 5.19 5.02 4.65 5.27 0.59", "O 107 (In2Zn2) 3.64 2.17 2.23 2.10 2.35 0.36", "In 29 (5 O) 3.68 122 133 131 141 0.69", "O 83 (In3Zn) 3.78 -1.30 -2.20 -2.03 -2.44 0.68", "O 153 (In2GaZn) 3.94 2.96 -3.17 -3.01 -3.31 0.99"]}, "run_times": ["r²SCAN ground state, with core levels and field gradients, in VASP, 2 runs (167 to 168 atoms): 627 to 764 s each on 16 vCPUs (AMD EPYC, Intel Xeon).", "LAK ground state, with core levels and field gradients, in VASP (167 atoms): 737 s on 16 vCPUs (Intel Xeon).", "HSE06 ground state, with core levels and field gradients, in VASP (167 atoms): 4,020 s on 16 vCPUs (AMD EPYC)."]}